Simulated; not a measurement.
{"formula": "Zr4PdPt3", "space_group": "Pm", "property": "optical response and colour of a metal", "method": {"name": "r²SCAN", "program": "dft", "known_error": "In our tests on 21 metals, its reflectance near 633 nm missed the measured one by 4 percentage points in the median, but by 19 to 28 in copper, TiN and AuAl₂, and in an earlier test by 38 in VN."}, "notes": ["The spectrum is that of independent particles, without local fields or spin–orbit coupling. The free electrons' damping isn't calculated, but taken as 0.1 eV. The transitions between bands are smeared by 0.1 eV, and their lifetimes, which would smooth peaks and dips, are left out.", "A reflectance is a flat surface's at normal incidence, and the colour is that of its mirror reflection in daylight. They and ε are means over polarisations. The film is free-standing and has that mean ε, and the sunlight is AM1.5G. The sphere is far smaller than the wavelength, and a value for a range is a mean over photon energy. The dip is the lowest clear local minimum from 390 to 750 nm, and its place is only rough.", "The lowest plasmon is taken as the first energy at which ε₁ rises through zero with an ε₂ under 2, or under 5 if that zero is sharp. The strongest peak of energy loss can lie far higher. Over 8 eV ε₁ often grazes zero, so the plasmon can be many eV wide, and another zero could have counted. Its energy hasn't been tested against measurement."], "structure": {"cell": {"a": 5.439, "b": 4.371, "c": 6.424, "beta": 90.13}, "sites": [["Zr", "1a", 0, 0, 0], ["Zr", "1a", 0.2064, 0, 0.4994], ["Zr", "1b", 0.4936, 0.5, 0.1455], ["Zr", "1b", 0.7108, 0.5, 0.6398], ["Pd", "1a", 0.5146, 0, 0.8679], ["Pt", "1a", 0.6879, 0, 0.3648], ["Pt", "1b", 0.012, 0.5, 0.2735], ["Pt", "1b", 0.1982, 0.5, 0.7769]], "relaxed_in": "r²SCAN", "starting_structure": "a guess, made by putting other elements into another crystal's structure, and relaxing or resizing it with learned potentials"}, "values": {"unscreened_plasma_energy_of_free_electrons_eV": 3.15, "least_unscreened_plasma_energy_over_polarisations_eV": 2.69, "polarisation_of_plasmon_and_onset": "in the direction in which the crystal conducts best", "lowest_plasmon_eV": 13.45, "interband_onset_eV": null, "reflectance_percent": {"450 nm": 44, "550 nm": 51, "633 nm": 52, "650 nm": 53}, "permittivity_at_633_nm": {"ε1": 1.7, "ε2": 20}, "dip_in_reflectance": {"wavelength_nm": 410, "reflectance_percent": 40}, "interband_ε2": {"0.5 eV": 57, "0.75 eV": 38, "1 eV": 29, "1.25 eV": 26, "1.5 eV": 25, "2 eV": 20, "3 eV": 11, "5 eV": 11}, "colour_CIELAB": {"L*": 76, "a*": 0, "b*": 6, "C*": 6}, "sunlight_absorbed_by_an_opaque_piece_percent": 46, "daylight_through_a_10_nm_film_percent": 26, "width_of_hyperbolic_range_eV": 0.0, "absorption_of_a_small_sphere_in_water_um2_per_um3": {"400 to 700 nm": 15, "700 to 1350 nm": 5.3}, "mean_interband_ε2_from_800_to_2500_nm": 33}, "ground_state": {"method": "r²SCAN", "program": "dft", "energy_above_hull_meV_per_atom": 8, "magnetic_order": "none"}, "notes_on_the_results": {"notes": ["The free electrons' plasma energy is 3.15 eV (3.4 at 15° from c, 3.3 at 14° from a and 2.7 along b). The plasmon is given for light polarised in the direction in which the crystal conducts best. That polarisation's ε₁ first rises through zero at 1.04 eV, but with an ε₂ of 31 that is too damped to count as a plasmon. The lowest zero that is sharp, or has little loss, is the plasmon at 13.45 eV.", "Up to 8 eV, the mean ε₂ of the transitions between bands has a local peak of 15 at 4.0 eV. For light polarised in the direction in which the crystal conducts best, the ε₂ of the transitions between bands is already over 1 at 0.3 eV, the lowest energy that is looked at, so no onset is given. A clear window, in which it stays under 1 just above the plasmon, is looked for only where the plasmon lies under 5 eV.", "At 633 nm, by axis, ε is −0.49 + 25i at 13° from c, 1.9 + 18i at 13° from a and 3.8 + 18i along b. Depending on the polarisation, the reflectance runs from 49 to 58%, a contrast of 9 points.", "The absorption of a small sphere of it in water has no strong, clear peak between 0.5 and 5 eV, but rises to 47 μm² per μm³ by 5 eV. The sphere's plasmon needs ε₁ near −3.5 and a small ε₂.", "From 1.92 eV to 2.79 eV, ε₁ is negative for one polarisation and positive for another, and that is the widest of several such stretches. But to count as hyperbolic it has to be larger in size than ε₂ in both, and no such range is 0.05 eV wide. Within that stretch it comes nearest at 2.32 eV, where ε is −5.9 + 18i along c and 5.2 + 15i along b."]}, "run_times": {"this_property": ["r²SCAN single point with independent-particle optics (8 atoms, 400 k-points, 200-point k-mesh for the optics, 147 bands, k·p interpolation between the k-points): 2.6 min on 4 vCPUs (AMD EPYC)."]}}